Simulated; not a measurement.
{"formula": "Sr2CdWO6", "space_group": "I4/m", "property": "surface energy and band edges", "of": {"face": "(1 1 2)", "termination": "2 O, with O at 0.96 Å beneath it as cut"}, "method": {"name": "r²SCAN on a slab, with HSE06 for the band edges that are marked so", "program": "dft", "known_error": "In our tests on ten faces, ionisation energies were on average 0.4 eV off in HSE06 and 0.8 in r²SCAN, and up to 1.1 and 1.7 too low (MgO), and seven faces' affinities 0.3 and 0.4 eV off on average, and up to 0.9 and 1.2; the surface energy is untested."}, "notes": ["The band edges are the crystal's own, and leave out the face's states in the gap.", "The slab is bare and stoichiometric. A learned potential (PET-OMat) chose its cut and starting positions, from which r²SCAN relaxed it, with its middle held. A reconstruction may have been missed.", "The values leave out spin–orbit coupling.", "The remaining notes are on the crystal's structure and ground state.", "A real form can lie above another if it is made at high pressure or temperature. DFT can also misrank two forms, as r²SCAN puts rutile above anatase, and hcp Co above bcc.", "In a wide-gap oxide of Ti, V, Nb, Ta, Mo or W, the gap in r²SCAN is typically 0 to 15% below the measured edge of absorption, by our tests."], "caution": "Some of these results are doubtful; see the notes after them.", "structure": {"cell": {"a": 5.724, "c": 8.325}, "sites": [["Sr", "4d", 0, 0.5, 0.25], ["Cd", "2a", 0, 0, 0], ["W", "2b", 0, 0, 0.5], ["O", "4e", 0, 0, 0.2691], ["O", "8h", 0.2082, 0.3356, 0]], "relaxed_in": "r²SCAN", "starting_structure": "a calculated one from the Materials Project", "slab": {"atoms": 60, "thickness_A": 17.4, "surface_cell": {"a": 5.81, "b": 8.09, "gamma": 90.0}}}, "values": {"surface_energy_J_per_m2": null, "ionisation_energy_eV": 6.42, "electron_affinity_eV": 2.85, "ionisation_energy_hse06_eV": 7.12, "electron_affinity_hse06_eV": 2.48, "gap_at_face_eV": 2.63, "filled_surface_states_above_valence_top_eV": 0.27, "empty_surface_states_below_conduction_bottom_eV": 0.67, "tensile_surface_stress_averaged_over_directions_N_per_m": 0.3, "outer_atoms_move_out_from_slab_middle_A": {"O": {"least": -0.24, "greatest": -0.03}}}, "ground_state": {"method": "r²SCAN", "program": "dft", "energy_above_hull_meV_per_atom": 17, "magnetic_order": "none"}, "notes_on_the_results": {"notes": ["Relaxed in a learned potential, the crystal would itself distort in this face's cell. That may have lowered the surface energy by up to 0.13 J/m², so it isn't given as a value. The slab's free planes may have distorted too, so its other values are less sure.", "The surface stress isn't converged with thickness: a thinner slab gives 0.9 N/m.", "The cut breaks 17.0 Sr–O (2.58 to 2.87 Å) and 8.5 Cd–O (2.24 to 2.26 Å) bonds per nm², besides 8.5 Sr–O (3.29 Å) contacts, for the two new faces together.", "The remaining notes are on the crystal's structure and ground state.", "The crystal lies 17 meV per atom above another structure of this formula, one from the Materials Project in space group P2_1/c."]}, "run_times": {"this_property": ["The learned potential PET-OMat, first guess at the structure, which DFT may not use (10 atoms): 11 s on 4 vCPUs (Intel Xeon).", "The learned potential PET-OMat, screening and relaxations of candidate slabs, 3 runs (at most 128 atoms): from 90 s (1 face) to 12 min (13 faces) on 16 vCPUs (AMD EPYC), summing to 16 min.", "r²SCAN relaxation in a fixed cell, 7 runs (cell with vacuum): from 18 s (30 atoms, 9 k-points, 6 steps) to 62 s (100 atoms, 4 k-points, 8 steps) on 16 vCPUs (Intel Xeon), summing to 5.2 min.", "r²SCAN single point, 10 runs: from 11 s (20 atoms, 72 k-points) to 50 s (100 atoms, 9 k-points, cell with vacuum) on 16 vCPUs (Intel Xeon), summing to 5.3 min.", "r²SCAN single point, 5 runs: from 14 s (10 atoms, 108 k-points) to 52 s (30 atoms, 16 k-points, cell with vacuum) on 4 vCPUs (Intel Xeon), summing to 2.3 min.", "r²SCAN single point with band energies, 3 runs (cell with vacuum): from 49 s (50 atoms, 16 k-points, bands at 20 k-points) to 3.1 min (100 atoms, 9 k-points, bands at 20 k-points) on 16 vCPUs (Intel Xeon), summing to 5.0 min.", "r²SCAN single point with band energies (10 atoms, 4×4×4 k-mesh, bands at 1 k-point): 6 s on 4 vCPUs (Intel Xeon).", "HSE06 single point with band energies (10 atoms, 4×4×4 k-mesh, bands at 3 k-points): 18 s on 16 vCPUs (AMD EPYC).", "HSE06 single point, 3 runs (cell with vacuum): from 43 s (30 atoms, 9 k-points) to 1.7 min (60 atoms, 4 k-points) on 16 vCPUs (Intel Xeon), summing to 4.1 min.", "Together these used 9.7 vCPU-hours.", "These runs were for 4 cuts of its faces together."]}}